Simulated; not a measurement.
{"formula": "NaSr2AmTi4O12", "space_group": "P-42m", "property": "band gap", "method": {"name": "HSE06, without phonons or spin–orbit coupling", "program": "our DFT code", "known_error": "We have no test on such magnets, and in our tests on four magnetic dioxides of actinides HSE06 missed the measured gap by 0.3 eV on average."}, "notes": ["The least direct gap is taken within one spin.", "With americium this gap may depend on the code: in our one test, of its diiodide, VASP's was 0.4 eV narrower than our DFT code's.", "HSE06 with spin–orbit coupling isn't set up here for magnets.", "Spin–orbit coupling, which is left out, splits a partly filled f shell, and may change this gap markedly.", "The remaining notes are on the crystal's structure and ground state.", "A partly filled 5f shell has several states in r²SCAN, and a calculation can end in one that is up to 0.1 eV per atom above the lowest, with another gap and another ranking of the magnetic orders. In our tests against measurement, r²SCAN bound trivalent americium too weakly, by about 0.8 eV for each Am atom, and tetravalent by 0.4. So it can make americium divalent where it really isn't.", "The ground state's moments on americium are the spins alone, without the orbital moments that spin–orbit coupling brings. In trivalent americium, the usual kind, the orbital moment cancels the spin, so americium may really have no moment.", "r²SCAN puts the filled 5f levels of americium too high and the empty ones too low, so the real gap may be much wider than r²SCAN's, as it was by 1.5 to 2 eV in our tests of three dioxides.", "r²SCAN can choose the wrong magnetic order, or give one to a crystal that really has none."], "caution": "The crystal's structure or ground state is in some doubt; see the notes after the results.", "values": {"band_gap_eV": 2.95, "gap_type": "indirect", "valence_top_at": "Γ", "conduction_bottom_at": "A", "least_direct_gap_eV": 3.0, "least_direct_gap_at": "Γ", "band_gap_with_spin_orbit_eV": null}, "structure": {"cell": {"a": 5.447, "c": 7.842}, "sites": [["Na", "1a", 0, 0, 0], ["Sr", "1b", 0.5, 0.5, 0.5], ["Sr", "1c", 0, 0, 0.5], ["Am", "1d", 0.5, 0.5, 0], ["Ti", "4m", 0, 0.5, 0.2465], ["O", "2e", 0.5, 0, 0], ["O", "2f", 0.5, 0, 0.5], ["O", "4n", 0.216, 0.216, 0.2491], ["O", "4n", 0.2953, 0.2953, 0.759]], "relaxed_in": "r²SCAN", "starting_structure": "a guess, made by putting other elements into another crystal's structure, with its cell estimated from like compounds, by learned potentials and a fit to DFT's volumes"}, "ground_state": {"method": "r²SCAN", "program": "our DFT code", "energy_above_hull_meV_per_atom": null, "band_gap_eV": 0.43, "magnetic_order": "ferromagnetic", "kind_of_order_is_decided_in_this_method": false}, "notes_on_the_results": {"notes": ["Both edges belong to the majority spin.", "The ground state has less symmetry than the structure that is given, so an edge may lie at only some of the k-points that this structure makes equivalent.", "The remaining notes are on the crystal's structure and ground state.", "The magnetic order is undecided, since the lowest states are too close to rank with confidence.", "An order of the f orbitals strains the crystal by up to 0.3% and shifts atoms by up to 0.04 Å, which is averaged out in the structure that is given.", "The f electrons can settle in several states here, and a plain start needn't reach the lowest. So after a first relaxation and search of the magnetic orders, our DFT code searched for it, on coarse settings and with no symmetry imposed. The r²SCAN structure and order were then found again, starting from that search's orbitals, which may have less symmetry than the structure that is given. A lower state may still exist, as in a larger cell. The crystal isn't compared with competing phases, since their orbitals weren't searched in that way. The ground state wasn't run with spin–orbit coupling, since such a run can't be started from chosen orbitals here."]}, "run_times": {"this_property": ["Our DFT code, HSE06 single point, 3 runs (20 atoms, 32 k-points, spin-polarised): 1.9 to 2.9 min each on 16 vCPUs (Intel Xeon), summing to 7.0 min.", "Our DFT code, PBEsol+U single point (20 atoms, 16 k-points, spin-polarised): 69 s on 4 vCPUs (Intel Xeon).", "Our DFT code, PBEsol+U single point (20 atoms, 16 k-points, spin-polarised): 11 s on 16 vCPUs (Intel Xeon).", "Our DFT code, PBEsol+U search for the lowest filling of the orbitals (20 atoms, 16 k-points, spin-polarised, light settings): 83 s on 4 vCPUs (Intel Xeon).", "Together these used 2.1 vCPU-hours."]}}